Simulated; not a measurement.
{"formula": "FeCoGeSi", "space_group": "P2_1", "property": "band gap", "method": {"name": "HSE06, without phonons or spin–orbit coupling", "program": "dft", "known_error": "In our tests HSE06 closed several narrow gaps, of up to 0.3 eV, and an optical one of 0.75 eV. A zero can also be false where the real crystal has a lower symmetry."}, "notes": ["The remaining notes are on the crystal's structure and ground state.", "r²SCAN puts the magnetic metals Cr, Fe and Co too low in energy beside many of their compounds, so one that has been made can seem unstable, most of all where that element is among its competing phases.", "r²SCAN can give a metal moments that are too large, or that the real one lacks, and can choose the wrong order."], "caution": "The crystal's structure or ground state is in some doubt; see the notes after the results.", "values": {"band_gap_eV": 0.0}, "structure": {"cell": {"a": 4.531, "b": 4.489, "c": 4.526, "beta": 90.67}, "sites": [["Fe", "2a", 0.1314, 0, 0.3826], ["Co", "2a", 0.3606, 0.2722, 0.894], ["Ge", "2a", 0.3415, 0.4794, 0.407], ["Si", "2a", 0.1564, 0.7972, 0.914]], "relaxed_in": "r²SCAN", "starting_structure": "a calculated one, made by putting other elements into a structure from the Materials Project or the Crystallography Open Database and relaxing it with the learned potential PET-OMat"}, "ground_state": {"method": "r²SCAN", "program": "dft", "energy_above_hull_meV_per_atom": 146, "band_gap_eV": 0.0, "magnetic_order": "ferromagnetic", "kind_of_order_is_decided_in_this_method": false}, "notes_on_the_results": {"notes": ["Neither spin has a gap at the Fermi level in HSE06.", "The remaining notes are on the crystal's structure and ground state.", "The magnetic order is undecided, since the lowest states are too close to rank with confidence."]}, "run_times": {"this_property": ["HSE06 single point with band energies (8 atoms, 192 k-points, bands at 5 k-points, spin-polarised): 57 s on 16 vCPUs (AMD EPYC).", "HSE06 single point (8 atoms, 192 k-points, spin-polarised): 64 s on 16 vCPUs (AMD EPYC).", "Together these used 32 vCPU-minutes."]}}